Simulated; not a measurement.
{"material": "amorphous SiO₂/largely crystalline HfO₂ with an oxide layer of 75% Be and 25% Tb", "family": "dipole layers between amorphous silica and largely crystalline hafnia", "design": {"dopant": "Be", "codopant": "Tb", "share": 25}, "added_cations_1e14_per_cm2": {"Be": 5.44, "Tb": 1.81}, "method": "Learned potentials made this structure. NEP89 quenched the two films, and PET-MAD relaxed them, and then, with every mass set to 25 u, melted the middle of the stack at 5000 K, held it at 3200 K for 4.5 ps, cooled it to 1400 K in 9 ps and then to 100 K, and relaxed it. r²SCAN in our DFT code at 500 eV (PAW, Γ point, dipole correction) then relaxed it for up to 12 steps, towards 0.12 eV/Å. Atoms tagged 0 stayed where the potentials put them, and those tagged 2 moved as one body. The undoped stacks' and crystalline oxides' values were calculated beforehand in our DFT code, with the same PAW files. A threshold shift is the vacuum step of a blank, which is the same stack with a layer of HfO₂, less this stack's. The learned potential is poor for open 4f shells, so it melted Y in place of Tb, and only the DFT relaxation tells the two apart. There Tb is trivalent, with its 4f electrons held in the core, so their levels are left out of the gap.", "check_against_measurements": "This method missed its check: for six elements, differences between mean shifts were 0.32 V off, where 0.25 was allowed and predicting no change gives 0.44. That supports a large change's direction, and not its size. The other quantities are unchecked. No measured shift was compared for Be. No measured shift was compared for Tb.", "limits": "There is no silicon channel, gate metal or fixed charge, and the layer was put at the interface by hand. The potentials have no explicit long-range electrostatics. PET-MAD's energies favour large dipoles more than r²SCAN's do, so it probably exaggerates differences between layers. The slab's free faces can set its gap. The melt's height is fixed by an assumed volume for each oxide, which the added thickness mostly repeats.", "note": "This is one small glass. Its step scatters from glass to glass by 0.6 to 1.2 V, depending on the layer, so only the mean of many is a prediction. A state's shares are as our DFT code divides it among the atoms, and another division would give other shares.", "caution": "Some of these results are doubtful; see the notes after them.", "zero_of_the_shifts": "The blank only adds HfO₂ to HfO₂, which should shift nothing, yet its vacuum step lies 0.26 ± 0.05 V from that of the stack with no layer, for an unknown cause. So the zero of these shifts is unsure by about that much, and those from the blank were mostly more negative than the measured ones. This layer's mean shift is negative from the blank and positive from the stack with no layer, so the calculation doesn't show which way it moves a threshold.", "threshold_shift_of_all_cells_V": {"mean": -0.131, "standard_error": 0.073, "cells": 128, "mean_from_the_stack_with_no_layer": 0.133}, "r2SCAN": {"vacuum_step_hafnia_less_silica_eV": -0.186, "slab_gap_eV": 3.938, "highest_filled_state_shares": {"O": 0.94, "Si": 0.0, "Hf": 0.06, "Tb": 0.0, "Be": 0.0}, "lowest_empty_state_shares": {"O": 0.67, "Si": 0.22, "Hf": 0.03, "Tb": 0.05, "Be": 0.03}, "threshold_shift_V": -0.782, "largest_force_left_eV_per_angstrom": 0.087, "dopants": {"Be": {"effective_coordination_number": 3.11, "oxygen_bond_angstrom": 1.556, "share_of_its_oxygens_on_Si": 0.5, "share_of_its_oxygens_on_Hf": 0.61}, "Tb": {"effective_coordination_number": 4.73, "oxygen_bond_angstrom": 2.274, "share_of_its_oxygens_on_Si": 0.91, "share_of_its_oxygens_on_Hf": 0.09}}, "Si_O_Si_bridges": 40, "oxygens_on_one_Si": 16, "O_O_bonds": 0}, "structure_from_the_learned_potentials": {"cell_angstrom": [10.5, 10.5, 28.0], "elements": "O O O Si O O Si O O Si Si Si O O Si Si O Si O Si O Si Si Si O O Si O Si O O O Si Si O O Si O O Si O O Si O O O O O O O O O O Si O Si Si O O Si O O O O O O O O Si O O O O Hf Hf O O O O O O O O Hf Hf O O Hf O O O Hf O O O O Hf Hf O O O O Hf O Hf O O O Hf O Hf Hf O O O O O Hf Hf Hf O O O Hf Hf O O Hf O Hf O O O Hf O Hf O O O O Hf O Hf O O O O Tb Be O Tb O Be O O Be O Be Be O Be", "tags": "01101111001111000100001000001101110101111011110100001100111001111000101021211221222121121211111111222211122221221211122112212211122222112112221111111111111111111", "positions_angstrom": [[9.99, 1.163, 5.356], [7.354, 0.726, 11.324], [5.802, 5.354, 12.143], [6.334, 0.602, 7.146], [10.047, 7.905, 9.296], [0.472, 2.115, 15.241], [2.628, 7.842, 15.818], [0.893, 9.288, 11.321], [8.33, 4.993, 7.849], [7.31, 4.896, 9.113], [0.14, 1.422, 9.105], [3.78, 7.511, 9.25], [7.934, 8.965, 10.305], [0.665, 2.617, 10.029], [10.016, 8.405, 7.737], [2.273, 7.023, 6.966], [2.165, 5.665, 6.068], [7.065, 4.308, 12.073], [5.89, 4.426, 8.432], [10.462, 2.546, 6.146], [2.137, 4.033, 8.138], [7.879, 7.685, 5.923], [2.831, 1.967, 11.98], [8.198, 4.75, 6.232], [9.816, 9.944, 7.236], [5.176, 10.099, 6.594], [4.969, 8.501, 6.816], [7.59, 0.715, 6.128], [7.721, 1.47, 12.753], [7.494, 6.465, 9.63], [8.616, 7.689, 7.361], [3.998, 1.742, 13.12], [0.291, 1.514, 13.743], [8.622, 7.521, 10.12], [2.608, 6.528, 8.491], [7.472, 4.039, 10.478], [9.007, 10.452, 5.911], [1.41, 2.204, 12.745], [3.006, 3.098, 10.782], [7.855, 0.035, 9.925], [2.906, 0.483, 11.234], [3.49, 7.952, 6.372], [4.696, 6.576, 12.001], [9.306, 6.92, 11.454], [9.26, 0.774, 9.627], [6.803, 2.82, 12.711], [8.546, 9.016, 5.159], [2.979, 6.464, 14.969], [6.987, 0.029, 8.511], [0.841, 7.789, 7.016], [8.214, 6.169, 5.389], [1.482, 3.083, 5.785], [4.523, 6.699, 10.381], [7.521, 10.281, 15.479], [6.249, 7.796, 6.078], [5.566, 3.624, 7.034], [1.814, 3.77, 9.787], [8.316, 4.872, 12.914], [1.279, 0.229, 9.112], [2.477, 4.132, 6.553], [10.492, 2.224, 7.728], [2.463, 7.101, 17.295], [7.141, 0.445, 13.946], [2.827, 8.668, 9.901], [1.266, 8.658, 15.829], [5.664, 2.043, 7.346], [4.088, 3.887, 6.405], [4.992, 8.235, 8.405], [1.979, 9.988, 10.373], [6.736, 4.058, 5.985], [1.271, 5.118, 10.42], [9.41, 3.754, 5.802], [3.497, 0.45, 20.827], [1.287, 2.145, 17.089], [2.085, 5.706, 21.312], [8.603, 7.013, 14.077], [7.517, 9.222, 19.168], [8.705, 2.208, 22.791], [8.707, 9.204, 22.792], [3.806, 8.908, 15.505], [0.97, 0.457, 21.026], [6.221, 3.958, 21.027], [0.648, 9.208, 22.838], [10.075, 7.973, 15.1], [10.001, 0.456, 22.419], [4.64, 9.215, 18.157], [5.035, 7.122, 16.92], [2.086, 9.206, 21.312], [0.592, 7.826, 13.344], [8.706, 5.708, 22.794], [0.117, 0.761, 18.106], [8.777, 4.151, 18.722], [0.502, 10.434, 13.722], [7.623, 0.778, 16.803], [7.894, 3.942, 16.849], [4.769, 5.614, 19.187], [8.584, 7.451, 18.678], [8.231, 5.565, 15.502], [8.749, 7.451, 20.834], [3.456, 9.204, 22.785], [8.749, 0.452, 20.836], [0.647, 2.207, 22.84], [3.902, 7.249, 18.744], [9.936, 8.976, 18.468], [4.729, 5.446, 15.848], [6.222, 0.459, 21.026], [3.496, 3.954, 20.828], [0.968, 3.956, 21.024], [4.749, 7.456, 22.413], [2.481, 3.986, 17.086], [7.337, 9.208, 21.319], [2.084, 2.208, 21.311], [0.028, 3.636, 17.863], [5.895, 2.207, 22.84], [7.559, 5.702, 19.229], [5.392, 2.114, 15.38], [10.444, 6.024, 15.863], [4.748, 0.456, 22.412], [10.001, 3.956, 22.418], [3.761, 3.891, 18.753], [2.105, 9.45, 19.148], [0.97, 7.456, 21.026], [6.222, 7.458, 21.028], [6.31, 2.488, 17.052], [4.749, 3.956, 22.413], [5.896, 5.706, 22.841], [8.917, 9.551, 15.445], [8.704, 0.296, 18.644], [10.006, 5.952, 18.708], [7.336, 2.208, 21.318], [3.454, 2.205, 22.782], [3.456, 5.708, 22.783], [0.649, 5.705, 22.838], [10.001, 7.456, 22.418], [6.381, 5.484, 14.933], [1.046, 5.447, 17.534], [3.498, 7.452, 20.827], [7.868, 2.224, 19.035], [2.757, 0.838, 16.945], [8.746, 3.955, 20.836], [7.336, 5.707, 21.32], [5.895, 9.209, 22.84], [3.608, 0.405, 18.639], [2.264, 5.584, 19.214], [3.875, 4.208, 14.344], [6.171, 9.411, 15.646], [5.168, 4.14, 17.219], [1.132, 6.955, 11.355], [0.658, 9.281, 12.835], [2.383, 2.238, 19.175], [4.89, 9.86, 13.868], [9.266, 1.788, 13.093], [8.723, 6.328, 12.752], [8.201, 7.063, 16.75], [5.024, 7.994, 12.72], [0.749, 9.782, 18.455], [4.985, 1.999, 18.525], [4.459, 2.736, 14.282], [5.081, 8.7, 16.645], [3.167, 6.092, 12.422], [3.097, 5.415, 13.792]]}, "structure_after_r2SCAN": {"cell_angstrom": [10.5, 10.5, 28.0], "elements": "O O O Si O O Si O O Si Si Si O O Si Si O Si O Si O Si Si Si O O Si O Si O O O Si Si O O Si O O Si O O Si O O O O O O O O O O Si O Si Si O O Si O O O O O O O O Si O O O O Hf Hf O O O O O O O O Hf Hf O O Hf O O O Hf O O O O Hf Hf O O O O Hf O Hf O O O Hf O Hf Hf O O O O O Hf Hf Hf O O O Hf Hf O O Hf O Hf O O O Hf O Hf O O O O Hf O Hf O O O O Tb Be O Tb O Be O O Be O Be Be O Be", "tags": "01101111001111000100001000001101110101111011110100001100111001111000101021211221222121121211111111222211122221221211122112212211122222112112221111111111111111111", "positions_angstrom": [[9.99, 1.163, 5.356], [7.224, 0.767, 11.223], [5.732, 5.381, 12.087], [6.334, 0.602, 7.146], [10.023, 7.909, 9.291], [0.221, 2.236, 15.065], [2.335, 7.907, 15.608], [0.883, 9.295, 11.287], [8.33, 4.993, 7.849], [7.31, 4.896, 9.113], [0.126, 1.394, 9.091], [3.773, 7.517, 9.235], [7.926, 8.968, 10.318], [0.664, 2.575, 10.011], [10.016, 8.405, 7.737], [2.273, 7.023, 6.966], [2.165, 5.665, 6.068], [6.977, 4.338, 12.058], [5.89, 4.426, 8.432], [10.462, 2.546, 6.146], [2.137, 4.033, 8.138], [7.879, 7.685, 5.923], [2.719, 2.011, 11.916], [8.198, 4.75, 6.232], [9.816, 9.944, 7.236], [5.176, 10.099, 6.594], [4.969, 8.501, 6.816], [7.59, 0.715, 6.128], [7.563, 1.502, 12.652], [7.425, 6.494, 9.553], [8.616, 7.689, 7.361], [3.855, 1.772, 13.064], [0.13, 1.572, 13.6], [8.572, 7.511, 10.077], [2.608, 6.528, 8.491], [7.504, 4.092, 10.497], [9.007, 10.452, 5.911], [1.279, 2.253, 12.631], [2.959, 3.161, 10.755], [7.834, 0.031, 9.913], [2.857, 0.529, 11.166], [3.49, 7.952, 6.372], [4.61, 6.585, 11.936], [9.237, 6.814, 11.362], [9.248, 0.758, 9.628], [6.656, 2.855, 12.634], [8.546, 9.016, 5.159], [2.71, 6.522, 14.778], [6.987, 0.029, 8.511], [0.841, 7.789, 7.016], [8.214, 6.169, 5.389], [1.482, 3.083, 5.785], [4.523, 6.661, 10.314], [7.259, 10.365, 15.348], [6.249, 7.796, 6.078], [5.566, 3.624, 7.034], [1.756, 3.787, 9.766], [8.187, 4.899, 12.987], [1.248, 0.191, 9.056], [2.477, 4.132, 6.553], [10.492, 2.224, 7.728], [2.188, 7.143, 17.074], [6.926, 0.503, 13.813], [2.835, 8.685, 9.876], [0.97, 8.721, 15.688], [5.664, 2.043, 7.346], [4.088, 3.887, 6.405], [4.992, 8.235, 8.405], [1.959, 9.988, 10.335], [6.736, 4.058, 5.985], [1.111, 5.11, 10.34], [9.41, 3.754, 5.802], [3.112, 0.552, 20.607], [0.985, 2.23, 16.934], [1.7, 5.809, 21.092], [8.322, 7.164, 13.876], [7.169, 9.319, 18.937], [8.321, 2.31, 22.572], [8.323, 9.306, 22.573], [3.522, 8.969, 15.298], [0.585, 0.56, 20.807], [5.836, 4.061, 20.807], [0.263, 9.31, 22.619], [9.748, 8.023, 15.028], [9.616, 0.559, 22.199], [4.312, 9.331, 17.962], [4.77, 7.232, 16.765], [1.701, 9.309, 21.092], [0.373, 7.846, 13.271], [8.322, 5.811, 22.574], [-0.207, 0.833, 17.891], [8.467, 4.272, 18.525], [0.369, 10.502, 13.597], [7.348, 0.874, 16.647], [7.606, 4.052, 16.652], [4.408, 5.713, 18.988], [8.226, 7.543, 18.448], [7.966, 5.6, 15.254], [8.364, 7.554, 20.615], [3.071, 9.307, 22.565], [8.364, 0.554, 20.616], [0.262, 2.31, 22.62], [3.56, 7.352, 18.554], [9.596, 9.057, 18.272], [4.459, 5.549, 15.736], [5.837, 0.562, 20.807], [3.111, 4.056, 20.609], [0.583, 4.059, 20.804], [4.364, 7.559, 22.194], [2.185, 4.07, 16.891], [6.952, 9.31, 21.1], [1.699, 2.31, 21.092], [-0.281, 3.724, 17.694], [5.51, 2.309, 22.62], [7.206, 5.808, 18.99], [5.194, 2.164, 15.275], [10.16, 6.032, 15.646], [4.364, 0.558, 22.192], [9.616, 4.059, 22.198], [3.439, 3.969, 18.559], [1.752, 9.539, 18.924], [0.586, 7.558, 20.806], [5.837, 7.561, 20.809], [6.042, 2.579, 16.962], [4.364, 4.059, 22.193], [5.511, 5.809, 22.621], [8.67, 9.674, 15.289], [8.387, 0.379, 18.463], [9.664, 6.054, 18.48], [6.951, 2.31, 21.099], [3.069, 2.307, 22.563], [3.071, 5.81, 22.564], [0.264, 5.808, 22.619], [9.616, 7.558, 22.198], [6.094, 5.62, 14.793], [0.731, 5.513, 17.342], [3.113, 7.555, 20.608], [7.505, 2.333, 18.822], [2.455, 0.935, 16.732], [8.361, 4.058, 20.616], [6.952, 5.81, 21.101], [5.511, 9.311, 22.62], [3.269, 0.494, 18.439], [1.91, 5.693, 19.013], [3.674, 4.248, 14.227], [5.908, 9.498, 15.513], [4.904, 4.228, 17.08], [1.058, 6.975, 11.32], [0.528, 9.295, 12.786], [2.02, 2.329, 18.955], [4.663, 9.945, 13.707], [9.111, 1.82, 12.936], [8.612, 6.356, 12.672], [8.028, 7.187, 16.476], [4.873, 8.032, 12.607], [0.404, 9.862, 18.227], [4.637, 2.09, 18.375], [4.27, 2.79, 14.207], [4.783, 8.797, 16.481], [3.07, 6.097, 12.289], [2.914, 5.442, 13.662]]}, "notes_on_the_results": {"known_limit": "Where our DFT code holds a lanthanide's 4f shell in the core, it uses pslibrary's PAW files with an added f projector. That projector was set by agreement with VASP, so a repeat in VASP isn't wholly independent. "}, "run_times": ["melt and quench of 2 cells with the learned potential PET-MAD, 64 runs (161 atoms): 2,638 to 6,477 s each on 4 vCPUs (AMD EPYC, Intel Xeon).", "r²SCAN relaxation in our DFT code, 128 runs (161 atoms): 132 to 972 s each on 16 vCPUs (AMD EPYC, Intel Xeon).", "HSE06 single point in our DFT code, 4 runs (161 atoms): 801 to 875 s each on 16 vCPUs (AMD EPYC, Intel Xeon)."]}